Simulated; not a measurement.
{"series": "Guests making the same hops into vacancies of amorphous Ni₅₀Ta₅₀, in which only the guest changes", "guest": "Ru", "host": "amorphous Ni₅₀Ta₅₀", "what": "One Ru atom on a site of Ni or Ta, hopping into a vacancy of that site's element beside it. A real glass needn't diffuse by vacancies, which can close up, above all when it's warm.", "method": "Plane-wave PAW DFT in our DFT code, in neutral cells at the host's own lattice, with a Gaussian smearing of 0.1 eV and no vibrational terms. r²SCAN relaxed the atoms to about 0.025 eV/Å, and ran climbing-image elastic bands to 0.06, at the one k-point (¼, ¼, ¼) and without the program's default test that a top has only one unstable direction. Its energies are single points with a search for lower electronic states, on a shifted 2×2×2 mesh, with a smooth cutoff centred on 510 eV, and are extrapolated to no smearing. PBEsol and RPBE have the same structures, scaled to the host's volume in that functional, with no relaxation or search of their own, so a very low barrier can come out negative. They start from r²SCAN's state, or for a foreign guest from V to Ni afresh, with a moment on it.", "search": "The learned potential PET-MAD-S 1.6 tried 96 random vacancies, each with up to three of its nearest like atoms. 76 stayed open at both ends of a hop with a barrier, and each took its easiest such hop. r²SCAN ran 12 of them for the host's own atom, and these are among those that it confirmed. So they aren't a fair sample of all its sites, and probably favour that atom over a guest. A guest starts from that atom's band. The potential also relaxed three bowed paths for it, and r²SCAN ran the lowest that went another way, if that was about as low. Other neighbours' hops, and the vacancy's way back round the guest, weren't tried.", "definitions": "The substitution energy is that of exchanging a host atom for the guest, with both elements as reservoirs. It and the binding count from any lower state to which the host relaxed once its atom was put back (host_settled_by_eV). A vacancy's formation energy is against its own element too. The binding is positive where the guest makes the vacancy cheaper to form. The barrier is the path's top over its start. The activation over the host's own atom is the guest's barrier, less that atom's on the same hop and less the binding. An element's reference is its crystal, relaxed in each functional: hexagonal close-packed Ru; face-centred cubic Ni (μB an atom: 0.7 in r²SCAN, 0.6 in PBEsol, 0.7 in RPBE); body-centred cubic Ta. A rate is (kT/h) exp(−barrier/kT), with that prefactor assumed, for a guest that is already at the start. It ignores the hop back, and so is no rate of diffusion. Neighbours lie within 0.45 Å of the sum of the two covalent radii. Charges and volumes are Bader's, and are null where the program warned of unstable basins at or beside the guest, and for Be, whose charges proved erratic. Moments are Hirshfeld's, and in a host that is otherwise no magnet a small one on the cell alone may be an artefact. atoms_near lists those within 3.6 Å of the guest, by their x, y and z from it in Å. band is at the one k-point, and gives each image's distance of the guest from its start in Å, and its energy in eV. Of the other bands, an unfinished one was usually stopped as too high, so its top is no saddle, and one to no well ends under 0.05 eV below its top. band's_warnings are the program's own codes. estimated_change_at_a_relaxed_volume_eV comes from the pressures and the bulk modulus, and isn't included in any value.", "lab_check": "This missed its check. In 14 cases in glasses of metals alone, changes between guests in the main method's mean activation over the host's own atom were set against those in measured activation energies of diffusion (Hahn et al., 1987; Dörner and Mehrer, 1991; Sharma et al., 1994; Faupel et al., 2003). They were off by a mean of 0.28 eV, or 99% of their measured size, and 3 of the 6 over 0.3 eV had the right sign. No barrier, binding, substitution energy or vacancy's energy was checked by itself.", "known_errors": "Sites differ, and one guest's barriers in one host scatter by a median 60% of their mean. A missed path leaves a barrier too high. Twice as many bowed paths from another seed moved 48 barriers by a mean of 0.000 eV (0.0% of their mean size). Going from the one k-point to the mesh moved 1309 barriers of voids and vacancies by a mean of 0.05 eV (5% of their mean size), and a 3×3×3 mesh then moved 16 voids' barriers by a mean of 0.02 eV (1% of their mean size). VASP's r²SCAN, on the same structures, differed from 23 barriers by a mean of 0.005 eV (0.5% of their mean size). The test of a top's order left 13 voids' barriers unchanged, 12 of them in metallic glasses. Three more, in trial cells of nitrides, gave no comparison, as the repeat found a lower start. No larger cell was tried.", "the_host": {"cells": "3 periodic cells with no surface, chosen from four or five for a low energy and no strong Bragg peak, though so small a cell can be partly ordered or demixed. Learned potentials quenched them from the melt (NEP89, under 1 GPa, at about 2 and 8 K/ps). The learned PET-MAD-S 1.6 annealed each briefly and kept whichever of 450 or more local disturbances, swaps of unlike atoms among them, lowered it, and r²SCAN relaxed it to about zero stress. Such a glass can still settle further, and a deposited film can be more porous, less pure or crystalline.", "atoms_in_a_cell": {"Ni": 50, "Ta": 50}, "in_r²SCAN_without_spin": {"density_g_cm3": 13.91, "one_cell's_rough_bulk_modulus_GPa": 230, "states_at_the_Fermi_level_per_eV_and_atom": 0.83, "mean_Bader_charges_e": {"Ni": -0.81, "Ta": 0.81}}}, "over_the_hops": {"on_Ni_sites": {"substitution_energy_eV": {"count": 2, "mean": {"r²SCAN": 0.08, "PBEsol": 0.23, "RPBE": 0.12}, "r²SCAN's_range": [-0.03, 0.2], "r²SCAN's_standard_error": 0.12, "methods'_agreement_beyond_0.05_eV": {"on_each_member's_sign": {"agree": 1, "disagree": 0, "too_close_to_tell": 1}, "on_each_pair's_order": {"agree": 1, "disagree": 0}}}, "binding_to_the_vacancy_eV": {"count": 2, "mean": {"r²SCAN": 0.24, "PBEsol": 0.24, "RPBE": 0.23}, "r²SCAN's_range": [0.24, 0.25], "r²SCAN's_standard_error": 0.0, "methods'_agreement_beyond_0.05_eV": {"on_each_member's_sign": {"agree": 2, "disagree": 0}, "on_each_pair's_order": {"agree": 0, "disagree": 0, "too_close_to_tell": 1}}}, "barrier_eV": {"count": 2, "mean": {"r²SCAN": 1.38, "PBEsol": 1.38, "RPBE": 1.27}, "r²SCAN's_range": [0.78, 1.99], "r²SCAN's_standard_error": 0.61, "methods'_agreement_beyond_0.05_eV": {"on_each_member's_sign": {"agree": 2, "disagree": 0}, "on_each_pair's_order": {"agree": 1, "disagree": 0}}}, "activation_over_the_host's_own_atom_eV": {"count": 2, "mean": {"r²SCAN": -0.39, "PBEsol": -0.35, "RPBE": -0.32}, "r²SCAN's_range": [-0.39, -0.38], "r²SCAN's_standard_error": 0.0, "methods'_agreement_beyond_0.05_eV": {"on_each_member's_sign": {"agree": 2, "disagree": 0}, "on_each_pair's_order": {"agree": 0, "disagree": 0, "too_close_to_tell": 1}}}}, "on_Ta_sites": {"substitution_energy_eV": {"count": 2, "mean": {"r²SCAN": -0.57, "PBEsol": -0.5, "RPBE": -0.51}, "r²SCAN's_range": [-0.82, -0.33], "r²SCAN's_standard_error": 0.24, "methods'_agreement_beyond_0.05_eV": {"on_each_member's_sign": {"agree": 2, "disagree": 0}, "on_each_pair's_order": {"agree": 1, "disagree": 0}}}, "binding_to_the_vacancy_eV": {"count": 2, "mean": {"r²SCAN": -0.55, "PBEsol": -0.55, "RPBE": -0.46}, "r²SCAN's_range": [-0.6, -0.51], "r²SCAN's_standard_error": 0.05, "methods'_agreement_beyond_0.05_eV": {"on_each_member's_sign": {"agree": 2, "disagree": 0}, "on_each_pair's_order": {"agree": 1, "disagree": 0}}}, "barrier_eV": {"count": 2, "mean": {"r²SCAN": 0.71, "PBEsol": 0.65, "RPBE": 0.68}, "r²SCAN's_range": [0.45, 0.96], "r²SCAN's_standard_error": 0.26, "methods'_agreement_beyond_0.05_eV": {"on_each_member's_sign": {"agree": 2, "disagree": 0}, "on_each_pair's_order": {"agree": 1, "disagree": 0}}}, "activation_over_the_host's_own_atom_eV": {"count": 2, "mean": {"r²SCAN": 1.06, "PBEsol": 1.07, "RPBE": 0.93}, "r²SCAN's_range": [0.8, 1.32], "r²SCAN's_standard_error": 0.26, "methods'_agreement_beyond_0.05_eV": {"on_each_member's_sign": {"agree": 2, "disagree": 0}, "on_each_pair's_order": {"agree": 1, "disagree": 0}}}}}, "hops": [{"hop": 1, "cell": 1, "between_sites_of": "Ni", "barrier_eV": {"r²SCAN": 0.78, "PBEsol": 0.72, "RPBE": 0.74}, "end_over_start_eV": {"r²SCAN": 0.38, "PBEsol": 0.37, "RPBE": 0.37}, "substitution_energy_eV": {"r²SCAN": -0.03, "PBEsol": 0.12, "RPBE": -0.01}, "binding_to_the_vacancy_eV": {"r²SCAN": 0.24, "PBEsol": 0.22, "RPBE": 0.2}, "activation_over_the_host's_own_atom_eV": {"r²SCAN": -0.39, "PBEsol": -0.37, "RPBE": -0.29}, "barrier_of_the_host's_own_atom_eV": {"r²SCAN": 0.93, "PBEsol": 0.86, "RPBE": 0.83}, "vacancy's_formation_energy_with_no_guest_eV": {"r²SCAN": 1.58, "PBEsol": 1.68, "RPBE": 1.55}, "log10_of_the_hop's_rate_per_s": {"100 °C": {"r²SCAN": 2.4, "PBEsol": 3.2, "RPBE": 2.8, "spread": 0.8}, "400 °C": {"r²SCAN": 7.3, "PBEsol": 7.8, "RPBE": 7.6, "spread": 0.5}}, "in_r²SCAN": {"with_no_vacancy": {"distance_from_the_site_Å": 0.1, "neighbours": {"Ni": {"count": 3, "shortest_Å": 2.48, "mean_Å": 2.7}, "Ta": {"count": 9, "shortest_Å": 2.55, "mean_Å": 2.81}}, "charge_e": -1.34, "volume_Å³": 18.0, "moment_μB": 0.0}, "at_the_start": {"neighbours": {"Ni": {"count": 1, "shortest_Å": 2.61, "mean_Å": 2.61}, "Ta": {"count": 9, "shortest_Å": 2.52, "mean_Å": 2.82}}, "charge_e": -1.39, "volume_Å³": 19.9, "moment_μB": 0.0, "atoms_near": "Ta -0.10 0.82 -2.38; Ta -0.14 -2.47 0.52; Ni -0.56 1.43 2.11; Ta -2.28 -0.39 1.29; Ta 1.79 0.21 1.99; Ta 2.41 0.82 -0.94; Ta 0.91 2.67 0.18; Ta -2.05 1.99 -0.18; Ta 1.33 -1.76 -2.09; Ni 2.91 -1.56 0.19; Ta -0.29 -1.36 3.25"}, "at_the_top": {"neighbours": {"Ni": {"count": 1, "shortest_Å": 3.01, "mean_Å": 3.01}, "Ta": {"count": 9, "shortest_Å": 2.42, "mean_Å": 2.87}}, "charge_e": -1.25, "volume_Å³": 20.4, "moment_μB": 0.0, "atoms_near": "Ta 0.57 1.48 -1.83; Ta 0.60 -1.86 1.45; Ta -1.65 0.19 2.07; Ta 2.02 -1.18 -1.45; Ta -1.43 2.53 0.51; Ni 0.38 -2.86 -0.84; Ta -2.67 0.22 -1.38; Ta -2.17 -2.21 0.04; Ta 2.94 1.29 -0.21; Ta -1.01 -1.70 -2.63; Ni 0.08 1.96 2.79"}, "moving_most_across_the_top": "the guest", "at_the_end": {"neighbours": {"Ni": {"count": 1, "shortest_Å": 2.72, "mean_Å": 2.72}, "Ta": {"count": 8, "shortest_Å": 2.49, "mean_Å": 2.72}}, "charge_e": -1.44, "volume_Å³": 20.1, "moment_μB": 0.0}, "jump_Å": 1.83, "neighbours_left_behind": 5, "other_atoms_that_moved_over_1_Å": [], "band": [[0.0, 0.0], [0.2, 0.07], [0.5, 0.29], [0.8, 0.55], [1.1, 0.77], [1.6, 0.53], [1.8, 0.44]], "moved_with_spin": false, "rise_in_the_cell's_pressure_from_start_to_top_GPa": -0.21, "estimated_change_at_a_relaxed_volume_eV": {"barrier": 0.0}}}, {"hop": 2, "cell": 1, "between_sites_of": "Ni", "barrier_eV": {"r²SCAN": 1.99, "PBEsol": 2.05, "RPBE": 1.79}, "end_over_start_eV": {"r²SCAN": 1.49, "PBEsol": 1.64, "RPBE": 1.37}, "substitution_energy_eV": {"r²SCAN": 0.2, "PBEsol": 0.34, "RPBE": 0.26}, "binding_to_the_vacancy_eV": {"r²SCAN": 0.25, "PBEsol": 0.26, "RPBE": 0.26}, "activation_over_the_host's_own_atom_eV": {"r²SCAN": -0.38, "PBEsol": -0.33, "RPBE": -0.34}, "barrier_of_the_host's_own_atom_eV": {"r²SCAN": 2.12, "PBEsol": 2.13, "RPBE": 1.87}, "vacancy's_formation_energy_with_no_guest_eV": {"r²SCAN": 0.81, "PBEsol": 0.81, "RPBE": 0.8}, "log10_of_the_hop's_rate_per_s": {"100 °C": {"r²SCAN": -13.9, "PBEsol": -14.8, "RPBE": -11.3, "spread": 3.5}, "400 °C": {"r²SCAN": -1.7, "PBEsol": -2.2, "RPBE": -0.2, "spread": 2.0}}, "in_r²SCAN": {"with_no_vacancy": {"distance_from_the_site_Å": 0.2, "neighbours": {"Ni": {"count": 6, "shortest_Å": 2.44, "mean_Å": 2.6}, "Ta": {"count": 7, "shortest_Å": 2.61, "mean_Å": 2.89}}, "charge_e": -0.88, "volume_Å³": 16.7, "moment_μB": 0.0}, "at_the_start": {"neighbours": {"Ni": {"count": 5, "shortest_Å": 2.49, "mean_Å": 2.62}, "Ta": {"count": 7, "shortest_Å": 2.55, "mean_Å": 2.85}}, "charge_e": -1.01, "volume_Å³": 17.9, "moment_μB": 0.0, "atoms_near": "Ni -2.39 -0.01 0.68; Ni 1.18 -1.63 -1.48; Ni -1.60 1.76 -0.86; Ta 1.55 -1.68 1.15; Ta -0.66 1.42 2.03; Ta 0.89 0.97 -2.33; Ni 2.62 0.32 -0.71; Ni -1.57 -0.04 -2.38; Ta -1.15 -2.43 -0.98; Ta -1.17 -1.99 1.97; Ta 2.11 1.43 1.68; Ta 0.74 3.13 -0.16"}, "at_the_top": {"neighbours": {"Ni": {"count": 3, "shortest_Å": 2.66, "mean_Å": 2.79}, "Ta": {"count": 7, "shortest_Å": 2.38, "mean_Å": 2.83}}, "charge_e": -1.04, "volume_Å³": 18.8, "moment_μB": 0.0, "atoms_near": "Ta -1.48 1.84 0.28; Ta 1.34 -1.96 -0.21; Ta 1.88 1.70 0.38; Ni -2.39 -0.31 -1.11; Ta -1.56 -2.13 0.57; Ni 1.92 0.60 -1.84; Ni 0.51 -1.20 -2.68; Ta -0.71 -0.39 2.92; Ta 2.14 -0.41 2.32; Ni 3.29 -0.49 0.08; Ni 0.45 -2.59 2.13; Ni -2.04 1.77 -2.24"}, "moving_most_across_the_top": "the guest", "at_the_end": {"neighbours": {"Ni": {"count": 3, "shortest_Å": 2.82, "mean_Å": 2.94}, "Ta": {"count": 8, "shortest_Å": 2.43, "mean_Å": 2.67}}, "charge_e": -1.52, "volume_Å³": 18.9, "moment_μB": 0.0}, "jump_Å": 2.54, "neighbours_left_behind": 7, "other_atoms_that_moved_over_1_Å": [], "band": [[0.0, 0.0], [0.2, 0.03], [0.5, 0.39], [1.0, 1.37], [1.6, 1.91], [2.0, 1.74], [2.4, 1.66], [2.5, 1.43], [2.5, 1.41]], "moved_with_spin": false, "rise_in_the_cell's_pressure_from_start_to_top_GPa": 0.8, "estimated_change_at_a_relaxed_volume_eV": {"barrier": 0.02}}}, {"hop": 3, "cell": 2, "between_sites_of": "Ta", "barrier_eV": {"r²SCAN": 0.45, "PBEsol": 0.38, "RPBE": 0.42}, "end_over_start_eV": {"r²SCAN": 0.02, "PBEsol": 0.0, "RPBE": 0.06}, "substitution_energy_eV": {"r²SCAN": -0.82, "PBEsol": -0.71, "RPBE": -0.71}, "binding_to_the_vacancy_eV": {"r²SCAN": -0.6, "PBEsol": -0.59, "RPBE": -0.51}, "activation_over_the_host's_own_atom_eV": {"r²SCAN": 0.8, "PBEsol": 0.8, "RPBE": 0.68}, "barrier_of_the_host's_own_atom_eV": {"r²SCAN": 0.25, "PBEsol": 0.17, "RPBE": 0.26}, "vacancy's_formation_energy_with_no_guest_eV": {"r²SCAN": 1.51, "PBEsol": 1.63, "RPBE": 1.46}, "log10_of_the_hop's_rate_per_s": {"100 °C": {"r²SCAN": 6.8, "PBEsol": 7.8, "RPBE": 7.2, "spread": 1.0}, "400 °C": {"r²SCAN": 9.8, "PBEsol": 10.3, "RPBE": 10.0, "spread": 0.5}}, "in_r²SCAN": {"with_no_vacancy": {"distance_from_the_site_Å": 0.3, "neighbours": {"Ni": {"count": 4, "shortest_Å": 2.54, "mean_Å": 2.73}, "Ta": {"count": 9, "shortest_Å": 2.51, "mean_Å": 2.94}}, "charge_e": -1.05, "volume_Å³": 18.1, "moment_μB": 0.0}, "at_the_start": {"neighbours": {"Ni": {"count": 4, "shortest_Å": 2.56, "mean_Å": 2.77}, "Ta": {"count": 8, "shortest_Å": 2.64, "mean_Å": 2.97}}, "charge_e": -1.0, "volume_Å³": 19.7, "moment_μB": 0.0, "atoms_near": "Ni -1.38 -2.13 -0.32; Ta 1.14 0.33 2.36; Ta -1.59 -0.70 2.00; Ta -0.34 2.62 -0.47; Ta 2.60 -0.57 -0.58; Ni 1.98 1.83 -0.64; Ni -2.04 1.11 -1.51; Ta 0.99 -2.33 1.16; Ni -2.46 1.47 0.82; Ta 0.76 -2.11 -2.15; Ni 1.47 2.73 1.59; Ta -0.85 2.38 2.46"}, "at_the_top": {"neighbours": {"Ni": {"count": 4, "shortest_Å": 2.61, "mean_Å": 2.76}, "Ta": {"count": 6, "shortest_Å": 2.47, "mean_Å": 2.94}}, "charge_e": -0.69, "volume_Å³": 19.4, "moment_μB": 0.0, "atoms_near": "Ta 0.61 -2.18 -1.00; Ni -2.35 1.15 -0.10; Ta 2.44 -0.62 0.72; Ni 1.85 1.80 0.68; Ta -0.51 2.47 0.95; Ni -1.57 -2.03 0.95; Ta -2.18 -1.36 -1.46; Ni 1.70 -0.18 -2.47; Ni -1.92 0.73 -2.60; Ta 0.73 -2.25 2.33; Ni -1.24 2.77 -1.48; Ni -0.29 -0.92 -3.38; Ni 3.17 1.02 -1.29"}, "moving_most_across_the_top": "the guest", "at_the_end": {"neighbours": {"Ni": {"count": 7, "shortest_Å": 2.57, "mean_Å": 2.75}, "Ta": {"count": 6, "shortest_Å": 2.66, "mean_Å": 2.86}}, "charge_e": -0.66, "volume_Å³": 18.4, "moment_μB": 0.0}, "jump_Å": 2.23, "neighbours_left_behind": 7, "other_atoms_that_moved_over_1_Å": [], "band": [[0.0, 0.0], [0.4, 0.13], [0.8, 0.25], [1.3, 0.37], [1.7, 0.24], [2.0, 0.01], [2.2, -0.08]], "moved_with_spin": false, "rise_in_the_cell's_pressure_from_start_to_top_GPa": -0.37, "estimated_change_at_a_relaxed_volume_eV": {"barrier": -0.04}}}, {"hop": 4, "cell": 3, "between_sites_of": "Ta", "barrier_eV": {"r²SCAN": 0.96, "PBEsol": 0.93, "RPBE": 0.95}, "end_over_start_eV": {"r²SCAN": -0.35, "PBEsol": -0.4, "RPBE": -0.25}, "substitution_energy_eV": {"r²SCAN": -0.33, "PBEsol": -0.28, "RPBE": -0.31}, "binding_to_the_vacancy_eV": {"r²SCAN": -0.51, "PBEsol": -0.52, "RPBE": -0.4}, "activation_over_the_host's_own_atom_eV": {"r²SCAN": 1.32, "PBEsol": 1.34, "RPBE": 1.18}, "barrier_of_the_host's_own_atom_eV": {"r²SCAN": 0.15, "PBEsol": 0.1, "RPBE": 0.17}, "vacancy's_formation_energy_with_no_guest_eV": {"r²SCAN": 2.99, "PBEsol": 3.06, "RPBE": 2.75}, "log10_of_the_hop's_rate_per_s": {"100 °C": {"r²SCAN": -0.1, "PBEsol": 0.4, "RPBE": 0.1, "spread": 0.5}, "400 °C": {"r²SCAN": 5.9, "PBEsol": 6.2, "RPBE": 6.1, "spread": 0.3}}, "in_r²SCAN": {"with_no_vacancy": {"distance_from_the_site_Å": 0.2, "neighbours": {"Ni": {"count": 5, "shortest_Å": 2.49, "mean_Å": 2.61}, "Ta": {"count": 8, "shortest_Å": 2.58, "mean_Å": 2.94}}, "charge_e": -0.9, "volume_Å³": 17.4, "moment_μB": 0.0}, "at_the_start": {"neighbours": {"Ni": {"count": 5, "shortest_Å": 2.48, "mean_Å": 2.6}, "Ta": {"count": 7, "shortest_Å": 2.52, "mean_Å": 2.96}}, "charge_e": -0.73, "volume_Å³": 18.4, "moment_μB": 0.0, "atoms_near": "Ni 1.42 1.40 1.46; Ta -2.45 -0.42 0.41; Ni -1.36 -0.78 -1.99; Ni 0.14 -2.44 -0.82; Ni 0.77 2.46 -0.69; Ta -1.05 1.89 1.66; Ni 0.33 0.87 -2.56; Ta 1.84 -1.79 1.02; Ta -1.68 1.90 -1.37; Ta -0.80 -2.64 1.59; Ta 0.63 -0.19 3.13; Ta 0.78 -1.45 -3.04; Ni -2.07 -0.70 2.73"}, "at_the_top": {"neighbours": {"Ni": {"count": 6, "shortest_Å": 2.42, "mean_Å": 2.74}, "Ta": {"count": 6, "shortest_Å": 2.47, "mean_Å": 3.18}}, "charge_e": -0.29, "volume_Å³": 19.4, "moment_μB": 0.7, "cell's_moment_μB": 1.0, "moment's_size_in_each_method_μB": {"r²SCAN": 0.7, "PBEsol": 0.0, "RPBE": 0.0}, "atoms_near": "Ni 0.12 1.80 1.61; Ta 0.91 -1.86 1.34; Ni -0.93 -2.38 -0.57; Ni -0.82 1.08 -2.35; Ni -0.46 2.74 -0.54; Ni -2.38 -0.59 -1.60; Ni 1.47 -2.23 -1.23; Ta -0.31 -1.24 -2.79; Ni 2.07 2.41 0.30; Ta 2.44 0.52 2.03; Ta -0.44 0.03 3.20; Ni 3.14 -1.20 0.36; Ta -1.88 -2.37 1.80"}, "moving_most_across_the_top": "the guest", "at_the_end": {"neighbours": {"Ni": {"count": 8, "shortest_Å": 2.59, "mean_Å": 2.74}, "Ta": {"count": 6, "shortest_Å": 2.66, "mean_Å": 3.07}}, "charge_e": -0.41, "volume_Å³": 18.2, "moment_μB": 0.0}, "jump_Å": 2.5, "neighbours_left_behind": 7, "other_atoms_that_moved_over_1_Å": [], "band": [[0.0, 0.0], [0.1, 0.1], [0.5, 0.63], [1.2, 1.06], [1.9, 0.44], [2.4, -0.14], [2.5, -0.3]], "moved_with_spin": false, "rise_in_the_cell's_pressure_from_start_to_top_GPa": -0.16, "estimated_change_at_a_relaxed_volume_eV": {"barrier": -0.01}}}], "run_times": ["r²SCAN relaxations and elastic bands in our DFT code, for a hop into a vacancy, 4 runs (99 atoms): 31 to 48 s each on one H100.", "searches for lower electronic states, and single points in r²SCAN, PBEsol and RPBE, in our DFT code, 14 runs (99 to 100 atoms): 56 to 184 s each on one H200.", "a search for paths on the learned potential PET-MAD-S 1.6, 4 runs (99 atoms): 299 to 596 s each on 4 vCPUs (AMD EPYC, Intel Xeon).", "r²SCAN relaxations and elastic bands in our DFT code, for a hop into a vacancy, 4 runs (99 atoms): 27 to 50 s each on one H200.", "r²SCAN relaxations in our DFT code, of a guest on the host's site, 4 runs (100 atoms): 285 to 503 s each on 8 vCPUs (AMD EPYC).", "r²SCAN relaxation of an element's crystal in our DFT code, 3 runs (1 to 2 atoms): 7 to 12 s each on 8 vCPUs (AMD EPYC).", "PBEsol relaxation of an element's crystal in our DFT code, 3 runs (1 to 2 atoms): 7 to 9 s each on 8 vCPUs (AMD EPYC).", "RPBE relaxation of an element's crystal in our DFT code, 3 runs (1 to 2 atoms): 8 to 9 s each on 8 vCPUs (AMD EPYC).", "searches for lower electronic states, and single points in r²SCAN, PBEsol and RPBE, in our DFT code (100 atoms): 60 s on one H100."]}